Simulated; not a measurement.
{"formula": "Li6Co2O7", "space_group": "P-1", "property": "magnetic ordering temperature, exchange couplings and magnons", "method": {"name": "r²SCAN+U (U = 2.3 eV on Co) fit to collinear orders' energies, with a classical Monte Carlo", "program": "The DFT code and UppASD 6.0.2", "known_error": "On oxides and fluorides with a U it was mostly too low, and came within a quarter of the measured ordering temperature for 7 of 9 in our first test but only 1 of 11 in a second, where it gave 0.1 to 2 times the measured one, and it was far too high for a ferromagnetic iodide."}, "notes": ["The couplings are from the energies of collinear orders, with the relaxed crystal held. 25 runs were made, in cells of up to 30 atoms. The k-meshes have 32 to 75 points.", "The magnons are from linear spin-wave theory without anisotropy.", "The Curie–Weiss temperature is much rougher than an ordering temperature, and can have the wrong sign where couplings compete.", "A coupling's neighbours are the number of such pairs that an atom of its first site has, on average.", "With the same couplings, quantum spins S would have mean-field and Curie–Weiss temperatures (S + 1)/S times as large as these classical ones.", "With a U the couplings and magnons may still be too strong. Classical spins order too low, which can hide that in the temperature.", "The remaining notes are on the crystal's structure and ground state.", "In our tests on oxides, the gap in r²SCAN with a U missed measured ones by 0.5 eV on average, and was about as often too wide as too narrow.", "r²SCAN+U can choose the wrong magnetic order, or give one to a crystal that really has none."], "structure": {"cell": {"a": 4.845, "b": 4.94, "c": 5.614, "alpha": 88.25, "beta": 73.31, "gamma": 79.48}, "sites": [["Li", "2i", 0.2649, 0.5772, 0.4416], ["Li", "2i", 0.2666, 0.1322, 0.1646], ["Li", "2i", 0.2816, 0.1356, 0.7038], ["Co", "2i", 0.2513, 0.6339, 0.9322], ["O", "1a", 0, 0, 0], ["O", "2i", -0.0036, 0.494, 0.2258], ["O", "2i", 0.4645, 0.7598, 0.6453], ["O", "2i", 0.4795, 0.714, 0.1211]], "relaxed_in": "r²SCAN+U (U = 2.3 eV on Co)", "starting_structure": "a calculated one from the Open Quantum Materials Database"}, "values": {"neel_temperature_K": 20, "mean_field_temperature_K": 43, "curie_weiss_temperature_K": -0.94, "model_keeps_the_order": true, "magnon_bandwidth_meV": 32, "fastest_magnon_speed_km_per_s": 7.8, "slowest_magnon_speed_km_per_s": 2.3, "mean_spins_with_what_they_induce_μB": {"Co": 1.0}, "chief_couplings": [{"pair": "Co–Co", "distance_Å": 2.82, "neighbours": 1, "spins": "opposed", "J_meV": -3.99}, {"pair": "Co–Co", "distance_Å": 2.88, "neighbours": 1, "spins": "opposed", "J_meV": -0.79}, {"pair": "Co–Co", "distance_Å": 3.93, "neighbours": 1, "spins": "parallel", "J_meV": 4.89}, {"pair": "Co–Co", "distance_Å": 4.85, "neighbours": 2, "spins": "parallel", "J_meV": 0.06}, {"pair": "Co–Co", "distance_Å": 4.86, "neighbours": 1, "spins": "parallel", "J_meV": 0.3}, {"pair": "Co–Co", "distance_Å": 4.89, "neighbours": 1, "spins": "parallel", "J_meV": 0.07}, {"pair": "Co–Co", "distance_Å": 4.94, "neighbours": 2, "spins": "opposed", "J_meV": 0.21}, {"pair": "Co–Co", "distance_Å": 5.61, "neighbours": 2, "spins": "opposed", "J_meV": -0.08}, {"pair": "Co–Co", "distance_Å": 6.15, "neighbours": 1, "spins": "opposed", "J_meV": -0.18}, {"pair": "Co–Co", "distance_Å": 6.26, "neighbours": 2, "spins": "opposed", "J_meV": -0.42}, {"pair": "Co–Co", "distance_Å": 6.27, "neighbours": 2, "spins": "opposed", "J_meV": -0.05}, {"pair": "Co–Co", "distance_Å": 6.29, "neighbours": 1, "spins": "parallel", "J_meV": 0.03}]}, "ground_state": {"method": "r²SCAN+U", "program": "dft", "energy_above_hull_meV_per_atom": 47, "magnetic_order": "antiferromagnetic"}, "notes_on_the_results": {"notes": ["They are fitted to E = −Σ J e·e over pairs of unit vectors, so a positive J favours parallel spins. There are 14 couplings, out to 7.4 Å, which take in those of longer bonds. Of the couplings, 2 are too small to tell from none, and taken as none. The fit has no separate term for 5 bonds within that reach, the shortest at 6.33 Å, so their couplings are either missing or taken in by others. The fit misses the energies by 0.02 meV per spin, where those energies span 10 meV per spin.", "All of one atom's couplings add up to: Co +11.0 meV. In such a sum each counts as positive where it favours this order. In the model, parallel spins lie 5.6 meV per spin above this order, with the structure held.", "In the model this order is stable against every small turn, so no spiral, canting or other order lies lower."]}, "run_times": {"this_property": ["r²SCAN+U single point, 23 runs (30 atoms, spin-polarised): from 6 s (40 k-points) to 38 s (45 k-points) on 16 vCPUs, summing to 5.5 min.", "r²SCAN+U single point, 2 runs (15 atoms, 75 k-points, spin-polarised): 11 to 19 s each on 4 vCPUs (AMD EPYC).", "UppASD, classical Heisenberg Monte Carlo temperature scan with the model's ground state and spin waves (4 spins and 34 couplings per cell, supercells of some thousands of spins): 12 s on 16 vCPUs (Intel Xeon).", "Together these used 93 vCPU-minutes."]}}